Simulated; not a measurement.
{"property": "adsorption energy", "adsorbate": "SiMe3(OEt)", "adsorbate_name": "ethoxytrimethylsilane", "adsorbate_formula": "C5H14OSi", "surface": "bare θ-TaN(0001), ending in Ta", "series": ["Adsorption of trimethylsilyl compounds, Me3SiX, on bare θ-TaN(0001), ending in Ta, changing the group X"], "definition": "The energy of the slab with one adsorbate, less those of the relaxed clean slab and the free adsorbate, so that a negative one means binding. It has no zero-point, thermal or spin–orbit term.", "method": "Plane-wave PAW DFT, with a dipole correction and Gaussian smearing of 0.2 eV, extrapolated to none. r²SCAN+rVV10 relaxed the slabs at a cutoff of 570 eV with a shifted 2×2 mesh, and their energies are single points with a shifted 3×3 mesh. rev-vdW-DF2 and vdW-DF2 each relaxed the lowest structure and its references again, with no search of its own (so a looser form may be lower in it) and with the slab scaled to its own lattice, at 510 eV (570 for vdW-DF2). The free adsorbate is in a box, at Γ with 0.01 eV of smearing, relaxed from a conformer that the learned potential OrbMol chose. The DFT code's cutoffs are the middle of a smooth edge, and its single points have its search for lower electronic states. The slab's runs have no spin.", "slab": "The slab was cut from the bulk crystal, with 7 atomic layers, and Ta outermost on both sides. The lowest 3 are held at the bulk's places. Its cell has 48 Ta and 36 N, and one adsorbate on one side, which is 1.12 per nm².", "search": "The learned potential PET-MAD with D3 and another learned potential proposed poses from 240 starts and 48 further moves. DFT took a few steps in 12 trials, and went on to relax 5. The search was for the whole molecule, and didn't look for its reactions, whose products may lie much lower. Starts were put in contact, so a barrier may lie between the gas and a structure here.", "known_errors": "Against 5 measured energies of small molecules on RuO₂, IrO₂ and TiN, r²SCAN+rVV10 failed our check. It missed them by 0.47 eV on average (41% of their mean), mostly binding too strongly. The other methods' errors in the energies were 31% in rev-vdW-DF2, 17% in vdW-DF2 and 36% in RPBE. None of those adsorbates had Si. Against the RPA on its own structures, on Cu, Ru, Mo and TiN, r²SCAN+rVV10 bound molecules more strongly by 0.42 eV on average (44%, in 38 cases), and atoms and radicals by 0.45 eV (12%, in 17). rev-vdW-DF2 did so by 21% and 13%. In 70 random cases, two searches that were at least as thorough as this one differed by over 0.05 eV in five (by up to 1.2 eV, or about 50%), and in a sixth only one of them found a minimum with the molecule whole. So a lower structure is missed in a few per cent or more. In 25 cases, 1.3 to 2 times the area moved the energy by 0.02 eV on average (1%), and 0.19 at most. On ten metallic faces two more held layers moved CO's and O's energies by 0.06 eV on average (2%), and by 0.13 at most.", "notes": ["θ-TaN has the structure of WC, and isn't the usual hexagonal phase, ε. Barrier films are mostly cubic or amorphous.", "The energies here count from a higher, metastable form."], "adsorption_energy_eV": {"r²SCAN+rVV10": -1.16, "rev-vdW-DF2": -0.83, "vdW-DF2": -0.5}, "agreement": "The 3 functionals agree on the sign. They span 0.66 eV, or 57% of r²SCAN+rVV10's value.", "lower_product_from_another_start": {"about": "So in r²SCAN+rVV10 the whole adsorbate is at best metastable. The barrier to this wasn't calculated and may be high, and other products may lie lower.", "binding": "It is split into C4H11OSi (bonded to the surface's Ta), CH2 (bonded to the surface's Ta) and H (bonded to the surface's Ta). Within the adsorbate 1 Si–C and 1 C–H bonds opened.", "energy_from_the_same_zero_eV": {"r²SCAN+rVV10": -4.82, "rev-vdW-DF2": -4.25, "vdW-DF2": -2.91}}, "log10_of_the_desorption_rate_per_s": {"about": "Only an estimate, which takes the binding energy for the barrier. Its prefactor of 1e16 per second is assumed, and could be off by two or three powers of ten. Each 0.1 eV of error in the energy is about another, and r²SCAN+rVV10 mostly binds too strongly, so the true rate is probably higher, and may lie outside the range. A reaction may come first.", "150 °C": {"r²SCAN+rVV10": 2, "range_over_the_functionals": [2, 10]}, "300 °C": {"r²SCAN+rVV10": 6, "range_over_the_functionals": [6, 12]}}, "in_r²SCAN+rVV10": {"geometry": {"about": "A bond here is a distance within 0.4 Å of the sum of two covalent radii, or 0.3 Å with H.", "binding": "Its O is bonded to 1 Ta of the surface; 2 of its H are each bonded to 1 Ta of the surface; 2 of its C are each bonded to 1 Ta of the surface.", "bonds_to_the_surface": {"adsorbate O (which had bonds to 1 C and 1 Si) to surface Ta (which had 3 N among its neighbours)": {"ang": [2.15], "bond_index_ICOBI": [0.43]}, "adsorbate H (which had bonds to 1 C) to surface Ta (which had 3 N among its neighbours)": {"ang": [2.04, 2.05], "bond_index_ICOBI": [0.11, 0.1]}, "adsorbate C (which had bonds to 3 H and 1 Si) to surface Ta (which had 3 N among its neighbours)": {"ang": [2.58, 2.62], "bond_index_ICOBI": [0.21, 0.2]}}, "height_of_its_lowest_O_over_the_outermost_Ta_ang": 2.25, "its_most_changed_bonds_free_and_adsorbed_ang": {"Si–O": [[1.654, 1.727]], "Si–C": [[1.868, 1.927], [1.858, 1.898], [1.868, 1.907]], "C–H": [[1.092, 1.146], [1.092, 1.14], [1.098, 1.088], [1.09, 1.096]]}, "angles_free_and_adsorbed_deg": {"at its bonded O": [[123.1], [126.6]]}, "largest_move_in_the_slab_but_for_H_ang": {"Ta": 0.11}, "shortest_distance_to_its_periodic_images_ang": 4.3}, "parts_of_the_energy_eV": {"straining_the_slab": 0.21, "straining_the_adsorbate": 1.51, "between_its_periodic_images_without_the_slab": -0.01, "joining_the_two_in_those_shapes": -2.87}, "rVV10's_term_within_the_whole_eV": -0.76, "bader_charges_e": {"net_on_the_adsorbate's_atoms": -0.49, "at_its_closest_bonds_before_and_after": {"adsorbate O (which had bonds to 1 C and 1 Si)": [-1.42, -1.42], "adsorbate H (which had bonds to 1 C)": [0.0, -0.06], "adsorbate C (which had bonds to 3 H and 1 Si)": [-0.73, -0.84], "surface Ta (which had 3 N among its neighbours)": [0.79, 1.02]}}, "dipole_of_the_free_adsorbate_debye": 0.93, "work_function_clean_and_covered_eV": [5.23, 3.65], "d_band_centre_of_the_clean_site_from_the_fermi_level_eV": {"Ta": 1.42}, "other_relaxed_structures": [{"binding": "Its O is bonded to 1 Ta of the surface; 1 of its C is bonded to 1 Ta of the surface; 2 of its H are each bonded to 1 Ta of the surface.", "closest_bonds": ["adsorbate O (which had bonds to 1 C and 1 Si) to surface Ta (which had 3 N among its neighbours), 2.30 Å", "adsorbate C (which had bonds to 3 H and 1 Si) to surface Ta (which had 3 N among its neighbours), 2.68 Å"], "energy_from_the_same_zero_eV": -1.13}, {"binding": "Its O is bonded to 1 Ta of the surface; 1 of its H is bonded to 1 Ta of the surface; 1 of its C is bonded to 1 Ta of the surface.", "closest_bonds": ["adsorbate O (which had bonds to 1 C and 1 Si) to surface Ta (which had 3 N among its neighbours), 2.32 Å", "adsorbate H (which had bonds to 1 C) to surface Ta (which had 3 N among its neighbours), 2.21 Å"], "energy_from_the_same_zero_eV": -1.1}], "structure": {"about": "In Å, from the slab's nearest atom, with z along the outward normal.", "cell_ang": [[10.15, 0.0, 0.0], [-5.075, 8.79, 0.0], [0.0, 0.0, 33.0]], "adsorbate": ["Si -1.62 -0.05 2.60", "C -1.66 0.12 4.52", "H -1.24 -0.79 4.95", "H -1.06 0.95 4.90", "H -2.67 0.22 4.93", "C 0.28 -0.07 2.57", "H 0.59 0.81 3.13", "H 1.07 -0.11 1.73", "H 0.54 -0.97 3.14", "C -2.61 -1.67 2.62", "H -3.51 -1.46 3.19", "H -3.01 -2.35 1.79", "H -1.99 -2.37 3.19", "C -4.32 2.23 3.57", "C -2.90 2.45 3.13", "O -2.46 1.40 2.20", "H -5.00 2.23 2.71", "H -4.45 1.28 4.09", "H -4.62 3.04 4.24", "H -2.80 3.38 2.57", "H -2.20 2.46 3.96"], "nearest_atoms_of_the_slab": ["Ta 0.00 0.00 0.00", "Ta -2.54 -1.46 0.00", "Ta -2.56 1.50 0.05", "Ta 2.54 -1.47 -0.07", "Ta -2.54 -4.40 -0.07", "Ta 2.53 1.50 -0.07", "Ta -2.55 4.44 -0.07", "Ta -5.11 -2.91 -0.07", "Ta -5.11 2.96 -0.07", "N 0.84 -1.45 -1.52", "Ta 0.01 -2.96 -0.08", "Ta -5.12 0.02 -0.08", "N -1.71 -2.91 -1.52", "N 0.83 1.48 -1.52", "N -4.24 -1.45 -1.52", "Ta 0.00 2.98 -0.08"]}}, "as_the_other_functionals_relaxed_it": {"rev-vdW-DF2": {"lattice_longer_by_percent": 0.3, "bond_from_its_O_to_Ta_ang": 2.21}, "vdW-DF2": {"lattice_longer_by_percent": 2.7, "binding": "Its O is bonded to 1 Ta of the surface.", "bond_from_its_O_to_Ta_ang": 2.65}}, "orbital_levels_from_the_vacuum_eV": {"about": "An empty level within 1.2 eV of the vacuum is left out.", "r²SCAN+rVV10": {"free_adsorbate": {"highest_filled": -6.39}}}, "runs_below": "They are those on the slab with its adsorbate, and any that ran out of memory. The references' had like inputs, and are left out with their warnings. The first steps were stopped after six on purpose, which the DFT code can call a failure.", "run_times": ["run in the DFT code that needed more memory, 3 runs: 29 to 3,757 s each on 8 vCPUs (AMD EPYC, Intel Xeon).", "relaxations with a learned potential, and not DFT (105 atoms): 43 s on one shared H100.", "search for poses with the learned potential PET-MAD-S 1.6.0 and D3 (105 atoms): 1,164 s on 16 vCPUs (AMD EPYC).", "r²SCAN+rVV10 first steps from several poses in the DFT code, 4 runs (105 atoms): 631 to 1,430 s each on 8 vCPUs (AMD EPYC, Intel Xeon).", "r²SCAN+rVV10 relaxation, 5 runs (105 atoms): 270 to 3,876 s each on 8 vCPUs (AMD EPYC, Intel Xeon).", "r²SCAN+rVV10 single point (105 atoms): 680 s on 16 vCPUs (Intel Xeon).", "r²SCAN+rVV10 single point, 3 runs (105 atoms): 857 to 2,076 s each on 8 vCPUs (AMD EPYC, Intel Xeon).", "rev-vdW-DF2 relaxation, 2 runs (105 atoms): 1,021 to 1,391 s each on 8 vCPUs (Intel Xeon).", "rev-vdW-DF2 single point, 2 runs (105 atoms): 205 to 221 s each on 8 vCPUs (AMD EPYC).", "vdW-DF2 relaxation, 2 runs (105 atoms): 894 to 1,523 s each on 8 vCPUs (AMD EPYC, Intel Xeon).", "vdW-DF2 single point, 2 runs (105 atoms): 209 to 240 s each on 8 vCPUs (AMD EPYC)."]}